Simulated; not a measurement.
{"material": "amorphous SiO₂/largely crystalline HfO₂ with an oxide layer of 75% Y and 25% Gd", "family": "dipole layers between amorphous silica and largely crystalline hafnia", "design": {"dopant": "Y", "codopant": "Gd", "share": 25}, "added_cations_1e14_per_cm2": {"Gd": 1.81, "Y": 5.44}, "method": "Learned potentials made this structure. NEP89 quenched the two films, and PET-MAD relaxed them, and then, with every mass set to 25 u, melted the middle of the stack at 5000 K, held it at 3200 K for 4.5 ps, cooled it to 1400 K in 9 ps and then to 100 K, and relaxed it. r²SCAN in VASP at 420 eV (PAW, Γ point, dipole correction) then relaxed it for up to 12 steps, towards 0.12 eV/Å. Atoms tagged 0 stayed where the potentials put them, and those tagged 2 moved as one body. A threshold shift is the vacuum step of a blank, which is the same stack with a layer of HfO₂, less this stack's. The learned potential is poor for open 4f shells, so it melted Y in place of Gd, and only the DFT relaxation tells the two apart. There Gd is trivalent, with its 4f electrons held in the core, so their levels are left out of the gap. Our DFT code has no PAW file of Eu, Gd or Yb with 4f in the core, so VASP calculated these cells. The undoped ones are our DFT code's.", "check_against_measurements": "This method missed its check: for six elements, differences between mean shifts were 0.32 V off, where 0.25 was allowed and predicting no change gives 0.44. That supports a large change's direction, and not its size. The other quantities are unchecked. Measured with Gd alone, in other stacks: about −0.35 V from a cap of unknown dose, though +0.11 V without the gate's silicon overlayer (Caraveo-Frescas et al., Applied Physics Letters, 2012). Measured with Y alone, in other stacks: −0.14 V for 0.1 nm of its oxide, and −0.22 V for 0.7 nm (Zheng et al., IEEE Transactions on Electron Devices, 2022).", "limits": "There is no silicon channel, gate metal or fixed charge, and the layer was put at the interface by hand. The potentials have no explicit long-range electrostatics. PET-MAD's energies favour large dipoles more than r²SCAN's do, so it probably exaggerates differences between layers. The slab's free faces can set its gap. The melt's height is fixed by an assumed volume for each oxide, which the added thickness mostly repeats.", "note": "This is one small glass. Its step scatters from glass to glass by 0.6 to 1.2 V, depending on the layer, so only the mean of many is a prediction. A state's shares are of its weight inside VASP's PAW spheres, and another division would give other shares.", "zero_of_the_shifts": "The blank only adds HfO₂ to HfO₂, which should shift nothing, yet its vacuum step lies 0.26 ± 0.05 V from that of the stack with no layer, for an unknown cause. So the zero of these shifts is unsure by about that much, and those from the blank were mostly more negative than the measured ones.", "threshold_shift_of_all_cells_V": {"mean": -0.417, "standard_error": 0.066, "cells": 128, "mean_from_the_stack_with_no_layer": -0.152}, "r2SCAN": {"vacuum_step_hafnia_less_silica_eV": -1.423, "slab_gap_eV": 3.57, "highest_filled_state_shares": {"O": 0.92, "Si": 0.0, "Hf": 0.02, "Y": 0.04, "Gd": 0.01}, "lowest_empty_state_shares": {"O": 0.21, "Si": 0.0, "Hf": 0.79, "Y": 0.0, "Gd": 0.0}, "threshold_shift_V": -0.254, "largest_force_left_eV_per_angstrom": 0.098, "dopants": {"Gd": {"effective_coordination_number": 5.74, "oxygen_bond_angstrom": 2.316, "share_of_its_oxygens_on_Si": 0.08, "share_of_its_oxygens_on_Hf": 0.83}, "Y": {"effective_coordination_number": 5.38, "oxygen_bond_angstrom": 2.271, "share_of_its_oxygens_on_Si": 0.42, "share_of_its_oxygens_on_Hf": 0.65}}, "Si_O_Si_bridges": 41, "oxygens_on_one_Si": 14, "O_O_bonds": 0}, "structure_from_the_learned_potentials": {"cell_angstrom": [10.5, 10.5, 29.0], "elements": "O O O O Si O O Si Si Si O O Si O O O O Si Si O O O O O Si Si O Si O O O O O Si Si Si O Si Si Si Si O O O O O O Si O O O O O O O O O O Si Si Si O O Si O O Si O O O Si O O O Hf O O Hf O O O Hf O O Hf O Hf Hf O O O O Hf Hf Hf O O O Hf Hf O O O O O O O Hf Hf Hf Hf O O Hf Hf O O O O Hf O O Hf Hf O Hf O Hf O O O Hf O O O O O O Hf O O O O O O Y Y Gd O O O O O O Y Y O Y O O Y Gd O O", "tags": "01001011111001110110111010011010100000000111001001101010000100000110111021211212122221222112111221122222221111111222111112112112121212122222121111111111111111111111", "positions_angstrom": [[6.782, 2.084, 7.367], [9.346, 8.27, 10.754], [2.41, 1.189, 8.164], [6.141, 0.869, 5.127], [1.109, 5.969, 11.973], [6.708, 7.78, 6.395], [8.902, 1.274, 16.319], [10.261, 2.37, 10.664], [9.827, 5.117, 9.596], [3.913, 8.803, 15.447], [0.29, 3.38, 15.539], [4.824, 8.987, 5.248], [7.979, 6.825, 6.813], [6.287, 9.859, 12.277], [4.772, 5.854, 9.942], [0.574, 5.707, 10.486], [10.348, 5.186, 8.049], [3.046, 9.813, 10.446], [8.285, 7.563, 9.746], [9.706, 1.882, 7.769], [3.218, 0.92, 10.522], [3.193, 10.252, 15.543], [9.44, 3.624, 10.044], [5.014, 4.557, 7.564], [6.097, 9.731, 10.651], [10.426, 5.354, 6.433], [1.465, 5.712, 5.981], [2.696, 2.097, 9.508], [2.177, 9.262, 9.204], [2.702, 5.34, 8.259], [1.276, 2.583, 10.095], [10.083, 3.88, 5.877], [10.264, 2.382, 12.252], [9.359, 0.531, 8.604], [7.016, 2.098, 5.754], [4.957, 0.007, 5.855], [5.346, 5.989, 5.305], [6.513, 0.741, 8.224], [1.21, 9.049, 7.887], [5.143, 7.518, 5.915], [9.977, 2.309, 6.223], [8.478, 5.966, 10.012], [0.558, 7.408, 12.608], [2.697, 5.942, 12.167], [9.336, 6.486, 5.938], [7.905, 10.429, 8.242], [4.594, 9.186, 10.3], [2.366, 6.455, 7.132], [0.948, 1.643, 5.888], [6.91, 8.386, 10.152], [6.21, 0.645, 9.844], [7.331, 5.355, 7.003], [3.152, 7.925, 14.325], [8.602, 1.874, 5.414], [3.731, 3.336, 9.426], [1.222, 7.476, 7.677], [6.362, 3.542, 5.354], [3.753, 7.246, 6.778], [2.174, 0.802, 6.568], [7.298, 1.197, 16.154], [5.979, 4.816, 6.284], [10.334, 9.829, 8.163], [5.356, 10.391, 7.453], [4.13, 4.898, 8.88], [1.809, 9.721, 6.54], [10.045, 9.75, 12.858], [5.904, 10.348, 13.815], [3.577, 0.885, 5.747], [9.571, 0.984, 10.132], [7.105, 0.466, 14.694], [9.609, 8.317, 12.373], [8.545, 7.534, 8.133], [7.56, 5.522, 22.046], [7.396, 5.109, 18.081], [2.308, 6.641, 22.343], [5.476, 5.457, 15.752], [0.819, 8.83, 18.062], [9.31, 1.39, 22.344], [2.752, 9.294, 19.533], [7.558, 8.048, 21.854], [5.443, 9.05, 14.762], [4.058, 4.057, 23.443], [4.05, 2.801, 21.86], [5.808, 8.014, 23.806], [2.308, 1.392, 22.344], [9.49, 1.14, 20.309], [5.81, 6.64, 22.338], [4.057, 9.306, 23.441], [2.311, 5.207, 23.873], [0.076, 3.927, 18.152], [2.876, 3.491, 13.978], [0.555, 8.047, 21.857], [0.653, 10.177, 19.588], [4.557, 9.545, 20.245], [7.602, 0.681, 19.253], [5.811, 5.206, 23.867], [0.556, 2.798, 21.862], [3.809, 2.964, 16.498], [5.424, 4.084, 17.167], [5.809, 1.39, 22.343], [9.309, 2.762, 23.815], [2.306, 8.014, 23.812], [5.808, 10.454, 23.87], [2.309, 10.456, 23.871], [4.058, 0.275, 22.051], [7.558, 2.798, 21.859], [9.33, 6.706, 20.118], [0.406, 5.527, 19.688], [0.888, 3.061, 13.734], [0.425, 2.58, 19.686], [2.433, 7.651, 18.274], [2.008, 3.998, 19.8], [0.487, 1.05, 18.252], [0.558, 9.303, 23.442], [7.559, 9.302, 23.44], [9.309, 10.453, 23.871], [2.38, 6.555, 20.17], [7.892, 2.583, 18.791], [5.826, 5.8, 20.322], [10.443, 6.455, 14.683], [1.654, 1.208, 14.116], [7.559, 0.273, 22.053], [3.996, 4.752, 19.941], [7.42, 4.239, 19.893], [9.308, 8.011, 23.809], [3.431, 1.712, 14.898], [1.064, 6.229, 17.933], [7.56, 4.056, 23.439], [5.803, 8.502, 19.321], [9.307, 5.205, 23.869], [6.732, 2.752, 16.183], [0.559, 4.054, 23.446], [1.932, 1.232, 20.298], [5.807, 2.765, 23.811], [4.793, 0.997, 13.685], [0.559, 0.271, 22.052], [0.56, 5.52, 22.053], [2.307, 2.765, 23.816], [9.31, 6.639, 22.34], [4.05, 8.05, 21.857], [5.793, 0.688, 20.242], [4.058, 5.524, 22.052], [0.384, 5.008, 13.072], [1.717, 5.77, 15.36], [8.674, 7.435, 13.38], [1.526, 9.492, 13.711], [7.059, 6.871, 14.899], [9.591, 9.541, 16.716], [3.822, 8.057, 16.878], [7.985, 8.026, 16.665], [0.246, 8.342, 15.258], [2.662, 9.105, 11.821], [8.866, 9.565, 18.936], [5.41, 3.533, 19.217], [7.665, 7.536, 18.774], [4.384, 7.186, 11.538], [9.466, 4.117, 20.312], [3.709, 5.673, 14.3], [5.441, 6.54, 13.234], [3.811, 5.297, 18.032], [8.912, 3.611, 16.732], [1.878, 4.33, 16.961], [8.87, 5.529, 15.437], [6.745, 0.378, 17.439]]}, "structure_after_r2SCAN": {"cell_angstrom": [10.5, 10.5, 29.0], "elements": "O O O O Si O O Si Si Si O O Si O O O O Si Si O O O O O Si Si O Si O O O O O Si Si Si O Si Si Si Si O O O O O O Si O O O O O O O O O O Si Si Si O O Si O O Si O O O Si O O O Hf O O Hf O O O Hf O O Hf O Hf Hf O O O O Hf Hf Hf O O O Hf Hf O O O O O O O Hf Hf Hf Hf O O Hf Hf O O O O Hf O O Hf Hf O Hf O Hf O O O Hf O O O O O O Hf O O O O O O Y Y Gd O O O O O O Y Y O Y O O Y Gd O O", "tags": "01001011111001110110111010011010100000000111001001101010000100000110111021211212122221222112111221122222221111111222111112112112121212122222121111111111111111111111", "positions_angstrom": [[6.782, 2.084, 7.367], [9.331, 8.235, 10.734], [2.41, 1.189, 8.164], [6.141, 0.869, 5.127], [1.143, 5.917, 11.908], [6.708, 7.78, 6.395], [8.931, 1.18, 16.115], [10.219, 2.347, 10.654], [9.807, 5.092, 9.577], [3.888, 8.659, 15.345], [0.284, 3.227, 15.391], [4.824, 8.987, 5.248], [7.979, 6.825, 6.813], [6.231, 9.672, 12.205], [4.775, 5.88, 9.919], [0.564, 5.674, 10.442], [10.348, 5.186, 8.049], [3.056, 9.8, 10.42], [8.276, 7.527, 9.732], [9.706, 1.882, 7.769], [3.23, 0.907, 10.512], [3.177, 10.121, 15.42], [9.422, 3.596, 10.006], [5.014, 4.557, 7.564], [6.079, 9.669, 10.576], [10.426, 5.354, 6.433], [1.465, 5.712, 5.981], [2.686, 2.09, 9.517], [2.156, 9.266, 9.204], [2.702, 5.34, 8.259], [1.263, 2.54, 10.145], [10.083, 3.88, 5.877], [10.149, 2.351, 12.238], [9.359, 0.531, 8.604], [7.016, 2.098, 5.754], [4.957, 0.007, 5.855], [5.346, 5.989, 5.305], [6.513, 0.741, 8.224], [1.21, 9.049, 7.887], [5.143, 7.518, 5.915], [9.977, 2.309, 6.223], [8.456, 5.93, 9.993], [0.569, 7.339, 12.555], [2.731, 5.884, 12.072], [9.336, 6.486, 5.938], [7.905, 10.429, 8.242], [4.578, 9.156, 10.198], [2.366, 6.455, 7.132], [0.948, 1.643, 5.888], [6.891, 8.333, 10.084], [6.207, 0.622, 9.842], [7.331, 5.355, 7.003], [3.154, 7.791, 14.195], [8.602, 1.874, 5.414], [3.704, 3.344, 9.434], [1.222, 7.476, 7.677], [6.362, 3.542, 5.354], [3.753, 7.246, 6.778], [2.174, 0.802, 6.568], [7.333, 1.024, 15.982], [5.979, 4.816, 6.284], [10.334, 9.829, 8.163], [5.356, 10.391, 7.453], [4.13, 4.898, 8.88], [1.809, 9.721, 6.54], [10.019, 9.663, 12.862], [5.904, 10.188, 13.734], [3.577, 0.885, 5.747], [9.548, 0.957, 10.134], [7.167, 0.264, 14.54], [9.601, 8.233, 12.348], [8.545, 7.534, 8.133], [7.482, 5.223, 21.826], [7.336, 4.818, 17.912], [2.23, 6.342, 22.123], [5.47, 5.244, 15.627], [0.691, 8.5, 17.956], [9.232, 1.09, 22.124], [2.643, 8.967, 19.368], [7.48, 7.749, 21.634], [5.422, 8.924, 14.701], [3.98, 3.758, 23.223], [3.972, 2.502, 21.64], [5.73, 7.714, 23.586], [2.23, 1.093, 22.124], [9.417, 0.867, 20.118], [5.732, 6.34, 22.118], [3.979, 9.007, 23.221], [2.233, 4.908, 23.653], [0.022, 3.618, 17.984], [2.891, 3.375, 13.914], [0.477, 7.748, 21.637], [0.574, 9.845, 19.445], [4.448, 9.295, 20.033], [7.532, 0.405, 19.118], [5.733, 4.906, 23.646], [0.478, 2.499, 21.642], [3.827, 2.731, 16.39], [5.428, 3.879, 17.038], [5.731, 1.091, 22.123], [9.231, 2.463, 23.594], [2.228, 7.715, 23.592], [5.73, 10.155, 23.649], [2.231, 10.157, 23.65], [3.98, -0.024, 21.831], [7.48, 2.499, 21.639], [9.248, 6.372, 19.944], [0.332, 5.208, 19.514], [0.907, 2.939, 13.619], [0.357, 2.253, 19.47], [2.323, 7.356, 18.1], [1.963, 3.696, 19.569], [0.373, 0.689, 18.078], [0.48, 9.004, 23.222], [7.481, 9.003, 23.22], [9.231, 10.153, 23.651], [2.278, 6.255, 19.986], [7.788, 2.297, 18.657], [5.756, 5.554, 20.13], [10.484, 6.308, 14.618], [1.69, 1.101, 13.944], [7.481, -0.026, 21.832], [3.928, 4.474, 19.758], [7.372, 3.963, 19.731], [9.23, 7.712, 23.589], [3.447, 1.57, 14.765], [0.954, 5.941, 17.779], [7.482, 3.757, 23.219], [5.732, 8.278, 19.161], [9.229, 4.906, 23.648], [6.693, 2.539, 16.037], [0.481, 3.755, 23.226], [1.864, 0.918, 20.092], [5.729, 2.466, 23.591], [4.838, 0.88, 13.602], [0.481, -0.028, 21.831], [0.482, 5.221, 21.833], [2.229, 2.466, 23.596], [9.232, 6.34, 22.12], [3.972, 7.751, 21.637], [5.702, 0.431, 20.043], [3.979, 5.225, 21.832], [0.463, 4.919, 13.002], [1.749, 5.639, 15.291], [8.677, 7.308, 13.311], [1.511, 9.382, 13.664], [7.074, 6.658, 14.789], [9.501, 9.372, 16.607], [3.734, 7.899, 16.762], [7.924, 7.783, 16.554], [0.252, 8.18, 15.189], [2.698, 9.079, 11.796], [8.78, 9.275, 18.85], [5.349, 3.285, 19.061], [7.592, 7.281, 18.644], [4.397, 7.198, 11.545], [9.404, 3.797, 20.122], [3.73, 5.522, 14.206], [5.464, 6.439, 13.171], [3.787, 5.083, 17.877], [8.875, 3.45, 16.544], [1.882, 4.058, 16.824], [8.902, 5.362, 15.315], [6.865, 0.105, 17.241]]}, "run_times": ["melt and quench of 2 cells with the learned potential PET-MAD, 64 runs (164 atoms): 2,762 to 4,802 s each on 4 vCPUs (AMD EPYC, Intel Xeon).", "r²SCAN relaxation in VASP, 128 runs (164 atoms): 996 to 7,577 s each on 16 vCPUs (AMD EPYC, Intel Xeon).", "HSE06 single point in VASP, 4 runs (164 atoms): 1,537 to 2,194 s each on 16 vCPUs (AMD EPYC, Intel Xeon)."]}